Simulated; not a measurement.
{"formula": "Mg3HgS4", "space_group": "Pmn2_1", "property": "point defect", "of": {"defect": "La on Hg's site"}, "method": {"name": "r²SCAN supercell at one k-point, searched from several starting structures in PBEsol, corrected for its size, and set against HSE06's band edges", "program": "VASP 6.6.1, with our DFT code for the band edges and the permittivity, and pydefect 0.10.1 for the correction", "known_error": "Twenty donors' levels were 0.15 eV from measured ones on average, but the seven deeper than 0.1 eV were 0.4 off and the worst 1.4; formation energies were 0.5 eV off for Schottky and Frenkel pairs, nearly all in halides, and a like calculation of neutral oxygen vacancies was 0.8 eV off."}, "notes": ["Charges from +1 to −1 were calculated, in a supercell of 48 atoms whose images lie 9.6 Å apart. There, at one mean-value k-point, away from Γ, VASP relaxed twelve defect structures with PBEsol, and then, with r²SCAN, the best at each charge that the defect held. A relaxation stops, often at its first step in the second functional, once it is predicted to gain under 4 meV more in the first or 8 meV in the second, and that gain is counted. One that runs out of steps may have up to 50 meV left. The size correction (after Kumagai and Oba) uses a static permittivity of 8.0 to 8.7 by axis.", "Only the nearest neighbours are listed, so longer bonds may be left out.", "The remaining notes are on the crystal's structure and ground state.", "The gap in r²SCAN is typically 20 to 30% too narrow, by our tests."], "caution": "Some of these results are doubtful; see the notes after them.", "structure": {"cell": {"a": 8.114, "b": 7.025, "c": 6.585}, "sites": [["Mg", "2a", 0, 0.1684, 0], ["Mg", "4b", 0.2501, 0.6662, 0.0005], ["Hg", "2a", 0, 0.8333, 0.4975], ["S", "2a", 0, 0.1791, 0.6277], ["S", "2a", 0, 0.8351, 0.1064], ["S", "4b", 0.2413, 0.3389, 0.1282]], "relaxed_in": "r²SCAN", "starting_structure": "a calculated one from the Alexandria database"}, "values": {"stable_charges": null, "transition_levels": null, "formation_energy_with_fermi_level_at_valence_band_top_eV": null, "formation_energy_with_fermi_level_in_mid_gap_eV": null}, "ground_state": {"method": "r²SCAN", "program": "our DFT code", "energy_above_hull_meV_per_atom": 29, "magnetic_order": "none"}, "notes_on_the_results": {"notes": ["The band edges are HSE06's, by our DFT code, 3.2 eV apart. Aligned by the mean electrostatic potential, HSE06's valence-band top lies 0.41 eV below r²SCAN's, and its conduction-band bottom 0.14 eV above r²SCAN's, whose gap is 2.67 eV with the supercell's settings. These values leave out spin–orbit coupling, which hardly changes the ground state's gap. Unless it is said below, a deep level stays put while those edges move, so its depth changes by that edge's shift.", "The defect's levels aren't settled, since at a charge of −1 the whole cell rearranged. Started from the same rearrangement, the perfect supercell gains nothing that matters in PBEsol, so the rearrangement is the defect's own, and reaches too far for this cell.", "The study goes on without counting those runs of the defect, so none of the numbers below is settled. As the Fermi level rises through the gap, the defect's charge goes from +1 to 0. (+1/0) lies 2.48 eV above the valence-band top and 0.74 eV below the conduction-band bottom: its electron traps itself on a single Hg (one with 4 S neighbours). That comes from the closed shell's own orbital, counted from the band edge, which avoids the self-interaction that spreads such a carrier. This level moves with that edge, so HSE06's shift is no part of its depth. In our tests an electron that spreads this far over its neighbours came out up to 1 eV deeper than in HSE06, where that charge often wasn't stable. A missing state could only deepen the donor level.", "At a charge of +1, it has 4 S at 2.71 to 2.83 Å, where Hg had 4 S at 2.57 Å, and lies 0.4 Å off the site. At a charge of 0 the defect has the trapped electron. 45% of its orbital is on one Hg, with 45% in all on four S nearby. The Hg's 4 bonds to S, of 2.54 to 2.75 Å, lengthen by between 0.18 and 0.33 Å.", "Formation energy, not settled: 1.00 eV with the Fermi level in mid-gap (−0.61 eV at the valence-band top and 1.87 eV at the conduction-band bottom), under the conditions of growth that favour the defect most, with chemical potentials, counted from the elements at 0 K, of −5.57 eV for La and 0.00 eV for Hg, in equilibrium with elemental Hg, solid HgS from the Materials Project and solid La₂S₃ from the Materials Project. Where the energy is below zero, the defect would form until it had moved the Fermi level. These energies put the crystal 29 meV per atom above its competing phases of other formulas, which is within the functional's error, so it is taken as level with them, which narrows the chemical potentials' range or fixes them.", "At a charge of 0 the defect can capture a hole from the valence-band top, which frees 2.48 eV. Its luminescence isn't settled, since its levels aren't, so these numbers are only for information. The atoms then move, by 4.3 amu^½ Å in mass-weighted distance, and give 0.80 eV to phonons, so the emission peaks at 1.68 eV. Of that relaxation, 0.13 eV is the correction for the cell's size, mostly for the ions' polarisation beyond it. The motion and its forces are only those within the cell. By the forces that set off that motion, the phonons' mean energy is 29 meV, and so the Huang–Rhys factor is 28. That makes the band 0.36 eV wide at half its height in the cold, and 0.50 eV at 300 K. The two states' parabolas cross 0.88 eV up, which is the classical barrier to capture without light. Any error in HSE06's gap passes into these energies.", "At a charge of −1 at least one starting structure didn't settle, or rearranged the whole cell, and is left out. Where La has a partly filled d or f shell, its levels are less sure, since r²SCAN misplaces such a shell.", "These further numbers aren't settled. Another state at a charge of −1 isn't counted, since the whole cell rearranged. If it is counted, then by r²SCAN's own states, at +1, 0 and −1, without the trapped one, (+1/−1) lies 0.45 eV below the conduction-band bottom."]}, "run_times": {"this_property": ["Our DFT code, r²SCAN single point (16 atoms, 36 k-points): 15 s on 4 vCPUs (AMD EPYC).", "Our DFT code, HSE06 single point (16 atoms, 36 k-points): 96 s on 16 vCPUs (AMD EPYC).", "Our DFT code, r²SCAN single point with band energies (16 atoms, 54 k-points, bands at 4 k-points): 17 s on 4 vCPUs (AMD EPYC).", "Our DFT code, r²SCAN DFPT Γ-point phonons, permittivity and Born charges with their ground state (16 atoms, 48 k-points, further k-points of its own for the field's response): 66 s on 16 vCPUs (AMD EPYC).", "pydefect, finite-size charge corrections, 18 runs: 2 to 3 s each on 4 vCPUs, summing to 40 s.", "Its runs, timed or not, include those on the perfect crystal, and any on an element, but not those behind its hull of competing phases."]}}